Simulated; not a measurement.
{"formula": "La3TiO6", "space_group": "Cmc2_1", "property": "band gap and magnetic moments under pressure", "method": {"name": "r²SCAN+U (U = 1.4 eV on Ti), from cells of slightly less and more volume with the shape and atoms relaxed, at 0 K", "program": "dft", "known_error": "In our tests of r²SCAN on nine mostly stiff crystals without moments, the gap's dE/d ln V was on average 1.0 eV from the measured one and its dE/dP 7 meV per GPa, though a soft crystal's error per GPa can be many times that, and those tests say nothing of a magnet's slopes."}, "notes": ["The remaining notes are on the crystal's structure and ground state.", "r²SCAN+U can choose the wrong magnetic order, or give one to a crystal that really has none.", "A U can give moments to a compound with one d electron that really has none, as it does the metal SrVO₃, and VO₂, whose ions really pair."], "caution": "Some of these results are doubtful; see the notes after them.", "structure": {"cell": {"a": 9.491, "b": 11.822, "c": 5.757}, "sites": [["La", "4a", 0, 0.1045, 0], ["La", "8b", 0.1947, 0.3925, 0.0385], ["Ti", "4a", 0, 0.308, 0.5735], ["O", "4a", 0, 0.2818, 0.2435], ["O", "4a", 0, 0.4488, 0.7486], ["O", "8b", 0.1579, 0.2435, 0.7395], ["O", "8b", 0.1586, 0.0115, 0.2719]], "relaxed_in": "r²SCAN+U (U = 1.4 eV on Ti)", "starting_structure": "a calculated one from the Alexandria database"}, "values": {"gap_slope_with_pressure_meV_per_GPa": null, "gap_slope_with_log_volume_eV": null, "least_direct_gap_slope_with_log_volume_eV": null, "log_moment_slope_with_log_volume": null, "hydrostatic_bulk_modulus_GPa": null}, "ground_state": {"method": "r²SCAN+U", "program": "dft", "energy_above_hull_meV_per_atom": 75, "band_gap_eV": 0.96, "magnetic_order": "ferromagnetic", "kind_of_order_is_decided_in_this_method": false}, "notes_on_the_results": {"notes": ["The atoms move on by up to 0.12 Å once they are relaxed more tightly, even with no strain, so the numbers that follow may be far off, and don't count as results. With 2% less and more volume (steps of 0.02 in ln V), and the shape and atoms relaxed, in the same magnetic order, the pressure changes by +2.40 and −2.16 GPa, which is a bulk modulus of 114 GPa. Each 1% of volume changes a by 0.37%, b by 0.42% and c by 0.21%. The r²SCAN+U gap changes by −19 meV when squeezed and by +16 meV when stretched, so dE/d ln V is 0.87 eV and dE/dP is −7.6 meV per GPa. The gap stays direct, so the least direct gap has nearly the same slope. The integral of the spin density's size, which is 0.11 μB per atom, changes by −0.34% when squeezed and by +0.29% when stretched, so d ln m/d ln V is 0.16. The net moment doesn't change.", "Its elastic constants didn't settle whether the structure is mechanically stable, and these results are for it with its symmetry kept.", "The remaining notes are on the crystal's structure and ground state.", "The magnetic order is undecided, since the lowest states are too close to rank with confidence.", "The gap depends on the order: in r²SCAN+U and on the same k-points, another state, with opposed spins and no net moment, has a gap that is 0.06 eV wider."]}, "run_times": {"this_property": ["r²SCAN+U relaxation in a fixed cell, 8 runs (20 atoms, 120 k-points, spin-polarised): from 2.1 min (6 steps) to 5.0 min (14 steps) on 16 vCPUs (AMD EPYC), summing to 28 min.", "r²SCAN+U single point with band energies, 3 runs (20 atoms, 120 k-points, bands at 40 k-points, spin-polarised): 47 to 51 s each on 16 vCPUs (AMD EPYC), summing to 2.4 min.", "Together these used 8.1 vCPU-hours."]}}